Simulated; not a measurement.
{"formula": "LiCu2PSe4", "space_group": "I-42m", "property": "relaxed structure and formation energy", "method": {"name": "r²SCAN", "program": "dft", "known_error": "On compounds other than oxides and halides in our tests, it missed measured formation enthalpies by 0.06 eV per atom and volumes by 1.6% on average. Its competing phases and elements may have used any of our builds. Put on one zero, their energies agreed within 0.13 meV per atom in nine of ten, but about one magnetic run in fifty ended in another state."}, "notes": ["A learned potential took the relaxation's first steps, and DFT finished it. No distortion of lower symmetry was looked for, except any that an order of spins or orbitals brings, so the crystal may be unstable against one.", "The hull is built from a list of measured and predicted phases of these elements, in the same method. Most of those were relaxed by a learned potential and then loosely by DFT, which in a few left the potential's cell as it was.", "In our tests the cohesive energies of 22 transition metals missed by 0.4 eV per atom on average, and a compound carries its elements' errors in proportion.", "The formation energy is relative to bcc Li, fcc Cu, black P (measured enthalpies usually start from red P or else from white P, which lies higher) and trigonal Se.", "Our list of phases has no other structure of this formula, so none was compared.", "r²SCAN puts Cu's and Ag's filled d levels too high, so such a compound's gap is typically 0.6 to 1.1 eV too narrow, and can close."], "values": {"formation_energy_eV_per_atom": -0.443, "energy_above_hull_meV_per_atom": 8, "cohesive_energy_eV_per_atom": 3.3, "band_gap_eV": 1.13, "gap_is_direct": false, "least_direct_gap_eV": 1.14, "density_g_per_cm3": 4.7, "volume_Å3_per_atom": 21.23, "magnetic_order": "none", "dimensions_of_bonding": 3, "is_polar": false, "nearest_neighbours_Å": {"P–Se": 2.25, "Cu–Se": 2.4, "Li–Se": 2.59}, "neighbours": {"Li": "4 Se at 2.59 Å [LiSe₄ tetrahedron, angles 105 to 119°]", "Cu": "4 Se at 2.40 Å [CuSe₄ tetrahedron, angles 106 to 116°]", "P": "4 Se at 2.25 Å", "Se": "1 P at 2.25 Å, 2 Cu at 2.40 Å and 1 Li at 2.59 Å"}, "shortest_distances_of_other_pairs_Å": {"Li–Cu": 3.86}, "lowest_mixture_of_other_formulas": [{"formula": "Cu3PSe4", "space_group": "Pmn2_1", "share_of_atoms": 0.5, "formation_energy_eV_per_atom": -0.206, "structure_is_from": "the Materials Project"}, {"formula": "Li4P2Se6", "space_group": "P-3m1", "share_of_atoms": 0.375, "formation_energy_eV_per_atom": -0.86, "structure_is_by_analogy": true}, {"formula": "CuSe", "space_group": "P-3m1", "share_of_atoms": 0.125, "formation_energy_eV_per_atom": -0.203, "structure_is_from": "our own calculations"}], "energy_above_that_mixture_meV_per_atom": 8}, "structure": {"cell": {"a": 5.736, "c": 10.322}, "sites": [["Li", "2a", 0, 0, 0], ["Cu", "4d", 0, 0.5, 0.25], ["P", "2b", 0, 0, 0.5], ["Se", "8i", 0.2254, 0.2254, 0.3726]], "relaxed_in": "r²SCAN", "before_relaxation": {"source": "a calculated one from the Alexandria database", "space_group": "I-42m", "cell": {"a": 5.781, "c": 10.466}, "sites": [["Li", "2a", 0, 0, 0], ["Cu", "4d", 0, 0.5, 0.25], ["P", "2b", 0, 0, 0.5], ["Se", "8i", 0.2261, 0.2261, 0.3722]]}}, "notes_on_the_results": {"notes": ["Through its 4 Se, Li shares corners with 8 Cu and 4 P. Through its 4 Se, Cu shares corners with 4 Li, 4 Cu (Cu–Se–Cu 115°) and 4 P. Through its 4 Se, P shares corners with 4 Li and 8 Cu.", "The relaxed crystal is itself among the listed phases, one from Alexandria.", "No moments survive from a start with parallel spins.", "The band gap is indirect, from Γ to the zone-boundary point k = (0.5, 0.5, 0). The least direct gap lies at the zone-boundary point k = (0.5, 0.5, 0). Here k is in the reciprocal axes of the conventional cell."]}, "run_times": {"relaxation_and_ground_state": ["The learned potential PET-MAD, first guess at the structure, which DFT may not use (8 atoms): 10 s on 4 vCPUs (AMD EPYC).", "r²SCAN single point, 2 runs (8 atoms): 16 s (75 k-points, spin-polarised) and 18 s (245 k-points) on 4 vCPUs (Intel Xeon).", "r²SCAN relaxation (8 atoms, 75 k-points, 5 steps): 15 s on 4 vCPUs (Intel Xeon).", "r²SCAN single point with band energies, 2 runs (8 atoms, 75 k-points): 14 s (bands at 12 k-points) and 20 s (bands at 38 k-points) on 4 vCPUs (Intel Xeon).", "Together these used 6.2 vCPU-minutes."]}}